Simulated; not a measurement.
{"series": "added Cl (3/4 for each (1×1) cell), on bare fcc (110) faces of the class: metal", "what_changes": "the material, and with it the slab's cell and thickness", "about": "These values are gathered from the members' own records, and the series may have further members that aren't given here. A pair of members is compared in the methods that have both. The methods disagree on it if two put it in opposite orders, each by more than any stated margin, and it's otherwise too close to tell if one is within that margin. Signs are counted likewise. A percentage is null where the mean size is within the margin. Agreement between methods doesn't show that they're right.", "quantities": [{"quantity": "the mean energy of 1/2 Cl₂(g) → Cl(surface), in eV", "methods_and_checks": ["r²SCAN+rVV10, on the lowest structures that a search on learned potentials and DFT's relaxations found. A mean or a change counts from the starting surface. RPBE and rev-vdW-DF2 are single points on the r²SCAN+rVV10 structures and lattice, and of those only rev-vdW-DF2 has dispersion. The cell keeps the untreated lattice, so a modified layer can be strained. Energies have no zero-point, thermal or spin–orbit terms, and none is a barrier. Against measurements, r²SCAN+rVV10 overbound atoms on metals by a mean 12% of their bonds (28% for halogens), where RPBE erred by 5%, and its shifts of levels were off by 38%. Both missed our marks."], "members": [{"member": "bare Al(110), at 6.7 per nm²", "note": "The added atoms lie on the surface, and break none of its back bonds.", "r²SCAN+rVV10": -2.49, "RPBE": -2.01, "rev-vdW-DF2": -2.29}, {"member": "bare Cu(110), at 8.4 per nm²", "note": "The added atoms lie on the surface, and break none of its back bonds.", "r²SCAN+rVV10": -2.33, "RPBE": -1.48, "rev-vdW-DF2": -1.98}, {"member": "bare Pd(110), at 7.0 per nm²", "note": "The added atoms lie on the surface, and break none of its back bonds. Its own record lists a doubt.", "r²SCAN+rVV10": -2.0, "RPBE": -1.21, "rev-vdW-DF2": -1.77}, {"member": "bare Pt(110), at 6.9 per nm²", "note": "The added atoms lie on the surface, and break none of its back bonds. Its own record lists a doubt.", "r²SCAN+rVV10": -1.93, "RPBE": -1.31, "rev-vdW-DF2": -1.75}], "agreement": {"margin": 0.03, "all methods": {"on_each_member's_sign": {"agree": 4, "disagree": 0}, "on_each_pair's_order": {"agree": 5, "disagree": 1}}, "RPBE against r²SCAN+rVV10": {"on_each_member's_sign": {"agree": 4, "disagree": 0}, "on_each_pair's_order": {"agree": 5, "disagree": 1}, "mean_difference": 0.685, "mean_absolute_difference_as_percent_of_the_mean_size": 31.3, "mean_absolute_difference_in_changes_between_members_as_percent_of_their_mean_size": 63.7}, "rev-vdW-DF2 against r²SCAN+rVV10": {"on_each_member's_sign": {"agree": 4, "disagree": 0}, "on_each_pair's_order": {"agree": 5, "disagree": 0, "too_close_to_tell": 1}, "mean_difference": 0.24, "mean_absolute_difference_as_percent_of_the_mean_size": 11.0, "mean_absolute_difference_in_changes_between_members_as_percent_of_their_mean_size": 26.9}}}, {"quantity": "the change of the work function, in eV", "methods_and_checks": ["r²SCAN+rVV10, on the lowest structures that a search on learned potentials and DFT's relaxations found. A mean or a change counts from the starting surface. RPBE and rev-vdW-DF2 are single points on the r²SCAN+rVV10 structures and lattice, and of those only rev-vdW-DF2 has dispersion. The cell keeps the untreated lattice, so a modified layer can be strained. Energies have no zero-point, thermal or spin–orbit terms, and none is a barrier. Against measurements, r²SCAN+rVV10 overbound atoms on metals by a mean 12% of their bonds (28% for halogens), where RPBE erred by 5%, and its shifts of levels were off by 38%. Both missed our marks."], "members": [{"member": "bare Al(110), at 6.7 per nm²", "r²SCAN+rVV10": 0.97, "RPBE": 0.99, "rev-vdW-DF2": 1.0}, {"member": "bare Cu(110), at 8.4 per nm²", "r²SCAN+rVV10": 1.53, "RPBE": 1.48, "rev-vdW-DF2": 1.37}, {"member": "bare Pd(110), at 7.0 per nm²", "note": "Its own record lists a doubt.", "r²SCAN+rVV10": 1.3, "RPBE": 1.12, "rev-vdW-DF2": 0.95}, {"member": "bare Pt(110), at 6.9 per nm²", "note": "Its own record lists a doubt.", "r²SCAN+rVV10": 1.0, "RPBE": 0.9, "rev-vdW-DF2": 0.72}], "agreement": {"margin": 0.03, "all methods": {"on_each_member's_sign": {"agree": 4, "disagree": 0}, "on_each_pair's_order": {"agree": 4, "disagree": 1, "too_close_to_tell": 1}}, "RPBE against r²SCAN+rVV10": {"on_each_member's_sign": {"agree": 4, "disagree": 0}, "on_each_pair's_order": {"agree": 5, "disagree": 0, "too_close_to_tell": 1}, "mean_difference": -0.0775, "mean_absolute_difference_as_percent_of_the_mean_size": 7.3, "mean_absolute_difference_in_changes_between_members_as_percent_of_their_mean_size": 32.8}, "rev-vdW-DF2 against r²SCAN+rVV10": {"on_each_member's_sign": {"agree": 4, "disagree": 0}, "on_each_pair's_order": {"agree": 4, "disagree": 1, "too_close_to_tell": 1}, "mean_difference": -0.19, "mean_absolute_difference_as_percent_of_the_mean_size": 17.1, "mean_absolute_difference_in_changes_between_members_as_percent_of_their_mean_size": 63.6}}}]}